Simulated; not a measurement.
{"formula": "LaY4In5", "space_group": "P4/mmm", "property": "surface energy and work function", "of": {"face": "(1 0 0)", "terminations": ["2 In (out of 5 In), with LaY4 at 1.90 Å beneath it as cut", "3 In (out of 5 In), with LaY4 at 1.90 Å beneath it as cut"]}, "method": {"name": "r²SCAN on a slab", "program": "dft", "known_error": "In our r²SCAN tests, work functions were 0.2 eV too low on average and up to 0.7 (37 faces of 16 crystals), and five elements' mean surface energies within 21% of measurement; compounds' are untested."}, "notes": ["The surface stress is rough: in our test on one face of a metal, it went from 0.8 to 1.9 N/m with the mesh and the thickness.", "The cut shares one plane's atoms unevenly between the two sides, and a face that ends in a whole plane can have very different values.", "The slab's two sides differ, so its energy and stress are their means, and any pair of numbers is in the order of the terminations.", "The slab is bare and stoichiometric. A learned potential (PET-OMat) chose its cut and starting positions, from which r²SCAN relaxed it, with its middle held. A reconstruction may have been missed, and no other thickness was tried."], "values": {"mean_surface_energy_J_per_m2": 1.21, "work_function_eV": [3.77, 3.73], "mean_tensile_surface_stress_averaged_over_directions_N_per_m": 0.6, "outer_atoms_move_out_from_slab_middle_A": [{"In": -0.17}, {"In": -0.19}]}, "structure": {"cell": {"a": 3.799, "c": 18.93}, "sites": [["La", "1a", 0, 0, 0], ["Y", "2g", 0, 0, 0.208], ["Y", "2g", 0, 0, 0.4025], ["In", "1d", 0.5, 0.5, 0.5], ["In", "2h", 0.5, 0.5, 0.1123], ["In", "2h", 0.5, 0.5, 0.3052]], "relaxed_in": "r²SCAN", "starting_structure": "a calculated one from the Alexandria database", "slab": {"atoms": 30, "thickness_A": 11.4, "surface_cell": {"a": 3.8, "b": 18.93, "gamma": 90.0}}}, "ground_state": {"method": "r²SCAN", "program": "dft", "energy_above_hull_meV_per_atom": 17, "magnetic_order": "none"}, "notes_on_the_results": {"notes": ["The cut breaks 22.2 Y–In (3.24 to 3.26 Å), 5.6 La–In (3.43 Å), 5.6 Y–Y (3.80 Å), 2.8 In–In (3.65 Å) and 1.4 La–La (3.80 Å) bonds per nm², for the two new faces together.", "Another cut of this face gives 1.21 J/m², as the mean of its two sides."]}, "run_times": {"this_property": ["The learned potential PET-OMat, first guess at the structure, which DFT may not use (10 atoms): 13 s on 4 vCPUs (AMD EPYC).", "The learned potential PET-OMat, screening and relaxations of candidate slabs, 3 runs (at most 112 atoms): from 27 s (1 face) to 2.4 min (15 faces) on 16 vCPUs (Intel Xeon), summing to 3.3 min.", "r²SCAN relaxation in a fixed cell, 5 runs (cell with vacuum): from 11 s (10 atoms, 100 k-points, 4 steps) to 37 s (30 atoms, 20 k-points, 5 steps) on 16 vCPUs (AMD EPYC), summing to 2.1 min.", "r²SCAN single point, 8 runs: from 7 s (10 atoms, 900 k-points) to 76 s (30 atoms, 45 k-points, cell with vacuum) on 16 vCPUs, summing to 4.3 min.", "r²SCAN single point (10 atoms, 225 k-points, cell with vacuum): 70 s on 4 vCPUs (Intel Xeon).", "Together these used 2.7 vCPU-hours.", "These runs were for 5 cuts of its faces together."]}}